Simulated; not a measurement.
{"formula": "Cs2AgBiBr6", "space_group": "Fm-3m", "property": "a first look at the phonon spectrum and its stability", "method": {"name": "harmonic phonons in a learned potential, starting from the crystal as relaxed in r²SCAN+rVV10", "program": "the learned potential PET-OMAD", "settings": {"potential": "PET-OMAD"}, "run_in": "PET-OMAD", "by_quantity": ["highest phonon at Γ without LO–TO splitting: PET-OMAD, harmonic, on a structure that the potential relaxed and DFT didn't"], "in_general": "The potential, and not DFT, relaxes the crystal. Force constants come from moving each atom in a supercell. A potential has no electric fields or spins, so the LO–TO splitting is missing. In PET-MAD, 14 of 217 non-magnetic crystals known at room temperature have imaginary modes, and nine in ten of the stable ones' entropies lie within 8% of measured ones (CRC Handbook; Robie and Hemingway, 1995). The potential gives the forces, and no DFT is run. Our own scripts relax the crystal, and find the force constants and frequencies at the calculated wavevectors. phonopy interpolates, and the scripts sum over its modes."}, "notes": ["Dispersion: every mode's frequency in cm⁻¹ along three lines from Γ, in the reciprocal axes of the conventional cell, up to the wave that doubles the primitive cell. A point with * is interpolated."], "caution": "Some of these results are doubtful; see the notes after them.", "structure": {"cell": {"a": 11.236}, "sites": [["Cs", "8c", 0.25, 0.25, 0.25], ["Ag", "4a", 0, 0, 0], ["Bi", "4b", 0.5, 0.5, 0.5], ["Br", "24e", 0.2472, 0, 0]], "relaxed_in": "r²SCAN+rVV10", "starting_structure": "a calculated one from the Materials Project"}, "values": {"has_no_imaginary_phonon_by_a_learned_potential": false, "lowest_optical_phonon_at_Γ_(negative_if_imaginary)_by_a_learned_potential_in_cm⁻¹": -13, "highest_phonon_at_Γ_without_the_LO_shift_by_a_learned_potential_in_cm⁻¹": 174, "lowest_phonon_among_the_waves_that_double_the_cell_(negative_if_imaginary)_by_a_learned_potential_in_cm⁻¹": -12, "most_imaginary_phonon_(negative_or_0_if_there_is_none)_by_a_learned_potential_in_cm⁻¹": -13, "top_of_the_phonon_spectrum_by_a_learned_potential_in_cm⁻¹": 183, "mean_phonon_frequency_by_a_learned_potential_in_cm⁻¹": null, "ratio_of_the_lowest_phonon_gap's_upper_edge_to_its_lower_(1_if_there_is_no_gap)_by_a_learned_potential": null, "zero-point_energy_by_a_learned_potential_in_meV_per_atom": null, "vibrational_entropy_at_298_K_by_a_learned_potential_in_J/(K·mol_of_atoms)": null, "harmonic_heat_capacity_at_298_K_by_a_learned_potential_in_J/(K·mol_of_atoms)": null}, "notes_on_the_results": {"notes": ["Harmonic phonons in the learned potential PET-OMAD, which learned PBEsol, from moving each atom in a supercell at least 15 Å across. The potential itself relaxed the crystal, to 35.01 Å³ per atom, and every value here is for that structure, which DFT didn't relax. The potential has no electric fields, so a polar insulator's LO–TO splitting is missing, and the top of its spectrum may be too low.", "Stability: there are imaginary modes at 2 of the 3 wavevectors that were calculated. The lowest mode is 13i cm⁻¹ at Γ. It has 100% of its kinetic energy on Br. Br moves furthest. So in this potential the crystal would distort at 0 K. A potential can invent such a mode, and only DFT can settle it.", "At Γ the optical modes are at 13i (×3), 32 (×3), 33 (×3), 39 (×3), 49 (×3), 64 (×3), 101 (×3), 131 (×2), 146 (×3) and 174 cm⁻¹. The whole spectrum's top is 183 cm⁻¹.", "On the zone's boundary, where a wave doubles the cell, the lowest mode at each point is 12i cm⁻¹ at X and 22 cm⁻¹ at L.", "The following don't count as values, since they need every mode to be real. With every imaginary mode, which is 1.0% of all, taken as a real one of the same size, the sums over the zone give a mean frequency of 66 cm⁻¹, a zero-point energy of 12.3 meV per atom, and at 298 K an entropy of 59.5 and a heat capacity of 24.6 J/(K·mol of atoms). The lowest gap in the spectrum runs from 102 to 109 cm⁻¹.", "Along (ζ, 0, 0), ζ = 0: 13i (×3), 0 (×3), 32 (×3), 33 (×3), 39 (×3), 49 (×3), 64 (×3), 101 (×3), 131 (×2), 146 (×3), 174; ζ = 1/2*: 13i, 18 (×2), 19 (×2), 30 (×2), 31, 32, 34 (×2), 40 (×2), 41, 45, 50 (×2), 60 (×2), 66, 70, 75, 102 (×2), 120, 130, 145 (×2), 160, 178; ζ = 1: 12i, 25 (×2), 28 (×2), 30, 33 (×2), 35, 37 (×2), 42 (×2), 43, 44, 52 (×2), 52 (×2), 56, 68, 100, 101 (×2), 132, 144, 144 (×2), 155, 167.", "Along (ζ, ζ, 0), ζ = 0: as above; ζ = 1/2*: 19, 20, 23, 25, 25, 30 (×2), 33, 33, 33, 35, 40, 42, 43, 49, 51, 59, 61, 62, 64, 75, 75, 78, 102, 109, 126, 144, 154, 167, 180; ζ = 1: 12i, 25 (×2), 28 (×2), 30, 33 (×2), 35, 37 (×2), 42 (×2), 43, 44, 52 (×2), 52 (×2), 56, 68, 100, 101 (×2), 132, 144, 144 (×2), 155, 167.", "Along (ζ, ζ, ζ), ζ = 0: as above; ζ = 1/4*: 9, 11 (×2), 17 (×2), 29, 32 (×2), 32, 35 (×2), 36, 40, 43 (×2), 53 (×2), 60, 62 (×2), 65, 91 (×2), 94, 119 (×2), 151 (×2), 158, 180; ζ = 1/2: 22, 23 (×2), 24 (×2), 31, 31, 32 (×2), 33 (×2), 36, 48 (×2), 50, 58 (×2), 62 (×2), 64, 76 (×2), 80, 80, 109 (×2), 154 (×2), 171, 183."], "on_the_method": {"caveats": ["Stability: there are imaginary modes at 2 of the 3 wavevectors that were calculated.", "The following don't count as values, since they need every mode to be real. With every imaginary mode, which is 1.0% of all, taken as a real one of the same size, the sums over the zone give a mean frequency of 66 cm⁻¹, a zero-point energy of 12.3 meV per atom, and at 298 K an entropy of 59.5 and a heat capacity of 24.6 J/(K·mol of atoms)."]}}, "run_times": {"this_calculation": ["The learned potential PET-OMAD, relaxation, and finite-displacement phonons in a supercell (80 atoms, 60 displacements): 18 s on 4 vCPUs (AMD EPYC).", "phonopy, phonon spectrum and thermal properties from given force constants (10 atoms): 1 s on 4 vCPUs (AMD EPYC).", "phonopy, phonon dispersion from given force constants (10 atoms): 2 s on 4 vCPUs (AMD EPYC).", "Together these used 84 vCPU-seconds."]}}